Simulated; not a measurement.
{"formula": "Ni6GaSe2", "space_group": "I4mm", "property": "Bader charges", "method": {"name": "r²SCAN, with Bader's analysis of the density", "program": "our DFT code", "known_error": "In our tests on over 100 crystals, our DFT code's and VASP's mean charges of an element differed by 0.01 e in the median, and by about 0.3 e at most, in perchlorates, where our DFT code's match a calculation with all the electrons."}, "notes": ["Sites are numbered by element in the order of the structure's list, and are given only where an element's atoms differ by 0.05 e or more.", "A Bader charge is not an oxidation state: in a salt it's usually smaller, and in an alloy it also counts how the atoms share the space.", "Our own script averages the atoms' charges, and gives any maximum of the density on a bond between two like atoms of a non-metal or metalloid to those atoms.", "Electrons between the atoms, as in an electride, count as an atom's unless the density has a maximum there."], "caution": "The crystal's structure or ground state is in some doubt; see the notes after the results.", "structure": {"cell": {"a": 3.575, "c": 18.427}, "sites": [["Ni", "2a", 0, 0, 0], ["Ni", "2a", 0, 0, 0.2978], ["Ni", "4b", 0, 0.5, 0.0952], ["Ni", "4b", 0, 0.5, 0.404], ["Ga", "2a", 0, 0, 0.4993], ["Se", "2a", 0, 0, 0.1738], ["Se", "2a", 0, 0, 0.8167]], "relaxed_in": "r²SCAN", "starting_structure": "a calculated one, made by putting other elements into a structure from the Materials Project or the Crystallography Open Database and relaxing it with the learned potential PET-OMat"}, "values": {"mean_charges_e": {"Ni": 0.06, "Ga": 0.46, "Se": -0.42}, "charges_of_unlike_sites_e": {"Ni1": -0.15, "Ni2": 0.34, "Ni3": 0.07, "Ni4": 0.02, "Se1": -0.38, "Se2": -0.46}, "mean_basin_volumes_Å3": {"Ni": 11.1, "Ga": 11.1, "Se": 20.0}}, "ground_state": {"method": "r²SCAN", "program": "our DFT code", "energy_above_hull_meV_per_atom": 51, "magnetic_order": "ferrimagnetic", "kind_of_order_is_decided_in_this_method": false}, "notes_on_the_results": {"notes": ["The remaining notes are on the crystal's structure and ground state.", "The magnetic order is undecided, since the lowest states are too close to rank with confidence. DFT often gives a metal weak moments that the real one lacks, so this one's may not be real."]}, "run_times": {"this_property": ["Our DFT code, r²SCAN single point with Bader charges (18 atoms, 400 k-points, spin-polarised): 7.8 min on 16 vCPUs (AMD EPYC)."]}}